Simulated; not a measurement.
{"formula": "Ba3Fe2NpO9", "space_group": "P-3m1", "property": "refractive index and optical absorption", "method": {"name": "r²SCAN+U by independent particles, moved to HSE06's gap, without excitons, local fields, phonons or spin–orbit coupling", "program": "dft", "known_error": "We have no test on magnets, and in our tests on 54 other crystals with direct gaps over 1.2 eV, it missed the refractive index measured below the gap by 3% on average."}, "notes": ["In a magnet one shift for all transitions is crude, and those within an ion's own shell, which colour many such crystals, are missing. With Np, spin–orbit coupling could lower the edge by anything from almost nothing to about 1.2 eV, and no value from this spectrum is corrected for that. If p, d or f levels of Np form a band edge, spin–orbit coupling mixes them, which can brighten a weak or forbidden transition, though not one that parity forbids. r²SCAN+U misplaces the f levels of Np, so the transitions from or to them are unreliable.", "Spin–orbit coupling, which is left out, splits a partly filled f shell, and may change the gap and this spectrum markedly.", "The onsets share the error of HSE06's gap. We have no test on such magnets, and in our tests on four magnetic dioxides of actinides HSE06 missed the measured gap by 0.3 eV on average.", "The remaining notes are on the crystal's structure and ground state.", "A partly filled 5f shell has several states in r²SCAN, and a calculation can end in one that is up to 0.1 eV per atom above the lowest, with another gap and another ranking of the magnetic orders.", "The ground state's moments on neptunium are the spins alone, without the orbital moments that spin–orbit coupling brings. The real moments on neptunium, and their order, may be quite different, or they may vanish.", "r²SCAN puts the filled 5f levels of neptunium too high and the empty ones too low, so the real gap may be much wider than r²SCAN's, as it was by 1.5 to 2 eV in our tests of three dioxides.", "With spin–orbit coupling a gap in r²SCAN+U is usually too narrow, so it needn't be nearer the real one than the gap without.", "r²SCAN+U can choose the wrong magnetic order, or give one to a crystal that really has none."], "caution": "The crystal's structure or ground state is in some doubt; see the notes after the results.", "structure": {"cell": {"a": 5.8, "c": 7.17}, "sites": [["Ba", "1a", 0, 0, 0], ["Ba", "2d", "1/3", "2/3", 0.3185], ["Fe", "2d", "1/3", "2/3", 0.8553], ["Np", "1b", 0, 0, 0.5], ["O", "3e", 0.5, 0, 0], ["O", "6i", 0.1673, 0.8327, 0.6674]], "relaxed_in": "r²SCAN+U (U = 2.5 eV on Fe)", "starting_structure": "a calculated one from the Alexandria database"}, "values": {"refractive_index_at_long_wavelengths": 2.2, "electronic_permittivity": 4.86, "refractive_index_at_589_nm": 2.29, "refractive_index_at_589_nm_by_polarisation": {"across c": 2.29, "along c": 2.28}, "birefringence_at_long_wavelengths": 0.006, "birefringence_at_589_nm": 0.008, "abbe_number": 19, "onset_of_direct_absorption_at_1_per_μm_eV": 3.98, "onset_above_band_gap_eV": 0.25, "onset_of_direct_absorption_at_10_per_μm_eV": 4.27, "direct_absorption_at_589_nm_per_μm": 0, "efficiency_of_an_ideal_solar_cell_0.5_μm_thick_by_direct_absorption_percent": 0.0}, "ground_state": {"method": "r²SCAN+U", "program": "dft", "energy_above_hull_meV_per_atom": 0, "magnetic_order": "antiferromagnetic"}, "notes_on_the_results": {"notes": ["Every transition is moved up by 1.33 eV, which makes the least direct gap 3.73 eV, as in HSE06. That is also its band gap, to within 0.02 eV.", "The transition across r²SCAN+U's least direct gap is forbidden or nearly so: its Kane energy 2|p|²/m is under 0.01 eV. The first transition at that point whose mean Kane energy is 1 eV or more lies 1.27 eV higher.", "The polarisations' onsets lie close together: their spread, from where one reaches 1 per μm to where all do, is 0.01 eV.", "Up to 11 eV, the mean ε₂, smoothed by 0.1 eV, has peaks of 8.3 at 5.1 eV and 4.7 at 10.3 eV.", "The remaining notes are on the crystal's structure and ground state.", "The ground state's band edges weren't searched for again with spin–orbit coupling, so its gap with that may be too wide."]}, "run_times": {"this_property": ["HSE06 single point with band energies, 2 runs (30 atoms, 36 k-points, bands at 3 k-points, spin-polarised): 3.9 to 6.3 min each on 32 vCPUs (Intel Xeon).", "PBEsol+U single point, 2 runs (30 atoms, 9 k-points, spin-polarised): 16 to 20 s each on 4 vCPUs (Intel Xeon).", "PBEsol+U search for the lowest filling of the orbitals (30 atoms, 9 k-points, spin-polarised, light settings): 45 s on 4 vCPUs (Intel Xeon).", "r²SCAN+U single point with independent-particle optics, 2 runs (30 atoms, 144 k-points, spin-polarised): 51 s (1 k-point for the optics, 117 empty bands) and 35 min (164 empty bands, k·p interpolation between the k-points) on 16 vCPUs (Intel Xeon).", "Together these used 15 vCPU-hours."]}}